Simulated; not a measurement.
{"formula": "NbO2", "space_group": "I4_1/a", "property": "dielectric response", "method": {"name": "r²SCAN perturbation theory, at 0 K", "program": "dft"}, "notes": ["In our tests on crystals that have gaps under 1.5 eV and no Pb or Bi, the electronic permittivity was up to 40% off.", "The indices and the reflectance, at normal incidence, hold well below the gap and above the vibrations, and the polarisability is by Clausius and Mossotti's relation. A single permittivity is a mean over directions, and the single index and the reflectance follow from the mean electronic permittivity. The principal indices are listed lowest first, and the birefringence is their spread.", "Tensors have x along a and y in the plane of a and b, and a Born tensor is that of the atom at its site's listed position, with a row for each direction of the field. An element's sites are numbered in the structure's order.", "The listed frequencies are harmonic, at Γ and transverse, with each degenerate set given once. Stability away from Γ wasn't calculated.", "The remaining notes are on the crystal's structure and ground state.", "A crystal with this formula and space group has been made, but this one began from another, predicted structure, and needn't have the same arrangement of atoms."], "caution": "Some of these results are doubtful; see the notes after them.", "structure": {"origin_choice": 2, "cell": {"a": 9.688, "c": 5.991}, "sites": [["Nb", "16f", 0.0115, 0.0078, 0.2767], ["O", "16f", 0.1027, 0.4012, 0.0078], ["O", "16f", 0.1094, 0.3851, 0.4868]], "relaxed_in": "r²SCAN", "starting_structure": "a calculated one from the Open Quantum Materials Database"}, "values": {"static_permittivity": 28.0, "electronic_permittivity": 10.9, "ionic_permittivity": 17.1, "refractive_index": 3.3, "principal_refractive_indices": [3.281, 3.308, 3.308], "birefringence": 0.027, "reflectance_below_the_gap": 0.286, "electronic_polarisability_Å3_per_formula_unit": 6.44, "static_permittivity_tensor": [[31.7, 0, 0], [0, 31.7, 0], [0, 0, 20.7]], "electronic_permittivity_tensor": [[10.9, 0, 0], [0, 10.9, 0], [0, 0, 10.8]], "born_charges_e": [{"site": "Nb", "mean": 5.03, "tensor": [[5.67, 2.55, 0.41], [2.42, 5.69, -0.74], [1.23, -0.86, 3.73]]}, {"site": "O1", "mean": -2.92, "tensor": [[-2.72, 1.51, -0.25], [1.62, -2.76, 0.14], [1.18, -0.81, -3.29]]}, {"site": "O2", "mean": -2.11, "tensor": [[-2.79, 1.48, 1.09], [1.49, -3.08, -0.82], [0.04, 0.15, -0.44]]}], "infrared_active_frequencies_cm-1": [81, 108, 226, 250, 267, 272, 297, 304, 360, 385, 443, 447, 563, 566, 702, 708], "permittivity_that_each_adds": [0.04, 0.16, 8.64, 0.01, 1.14, 0.16, 0.63, 1.16, 1.53, 0.02, 0.01, 0.01, 0.29, 3.08, 0.18, 0.1], "other_optical_frequencies_cm-1": [72, 128, 131, 159, 166, 170, 195, 199, 201, 219, 239, 246, 271, 271, 299, 311, 332, 343, 346, 390, 420, 420, 422, 434, 459, 464, 464, 467, 556, 576, 583, 593, 642, 706, 742, 768], "highest_polar_longitudinal_frequency_cm-1": 738}, "measured": ["Measured on NbO2 (low-temperature phase (distorted rutile), I41/a): electronic permittivity 7.2 (in the basal plane, 298 K, IR reflectance oscillator fit).", "Measured on NbO2 (low-temperature tetragonal, I41/a): electronic permittivity 7.4 (along c, 298 K, IR reflectance oscillator fit).", "Measured on NbO2 (low-temperature phase (distorted rutile), I41/a): static permittivity 28 (in the basal plane, 298 K, IR reflectance oscillator fit).", "Measured on NbO2 (low-temperature tetragonal, I41/a): static permittivity 17.5 (along c, 298 K, IR reflectance oscillator fit)."], "ground_state": {"method": "r²SCAN", "program": "dft", "energy_above_hull_meV_per_atom": 0, "magnetic_order": "none"}, "notes_on_the_results": {"notes": ["The k-mesh may be coarse for the vibrations. It wasn't refined further, since a small error in their forces would change the static permittivity by under 4%.", "The least direct gap is only 0.79 eV in r²SCAN, whose gaps are usually too narrow, so the electronic permittivity and the figures that grow with it may be too large. In our tests r²SCAN's ε∞ was 7% above measurement in GaAs, but 29% in Cu₂O, whose band edge has d states.", "Of the 17.1 that the ions add to the mean permittivity, 8.64 comes from the vibration at 226 cm⁻¹ (kinetic energy 81% O and 19% Nb), 3.08 from that at 566 cm⁻¹ (93% O) and 1.53 from that at 360 cm⁻¹ (55% O and 45% Nb). The lowest vibration that adds 0.1 or more is at 108 cm⁻¹ (86% Nb and 14% O), and adds 0.16. The polar vibrations' mean frequency, weighted by what each adds and taken over inverse squares, is 265 cm⁻¹.", "The lowest optical vibration's kinetic energy is 90% Nb and 10% O, and the highest one's 98% O.", "The structure's symmetry forbids piezoelectricity.", "The remaining notes are on the crystal's structure and ground state.", "At its size, the gap in r²SCAN is typically 20 to 40% too narrow, by our tests, and can be under half the real one."], "on_the_method": {"known_error": "In our tests against measurements, in r²SCAN, electronic permittivities over 5, in transition metals' compounds, were typically 16% too high (12 crystals), and static ones from 20 to 40 were 16% off (20, mostly measured at room temperature)."}}, "run_times": {"this_property": ["r²SCAN DFPT Γ-point phonons, permittivity and Born charges with their ground state (24 atoms, 160 k-points, further k-points of its own for the field's response): 1.9 min on 16 vCPUs (AMD EPYC)."]}}